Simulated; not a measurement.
{"formula": "Ti2ZnIn", "space_group": "P4/mmm", "property": "magnetic ground state among collinear orders", "method": {"name": "r²SCAN", "program": "dft", "known_error": "On metals with no moment on V to Ni or in an f shell in our tests, it told rightly whether a magnet has a net moment or is an antiferromagnet in 4 of 7, gave moments to 7 of 18 that have no magnetic order, and made weak magnets' moments several times too large. Its competing phases and elements may have used any of our builds. Put on one zero, their energies agreed within 0.13 meV per atom in nine of ten, but about one magnetic run in fifty ended in another state."}, "notes": ["The moments are spins alone, and a site's is that within a sphere whose radius is about 0.4 of its atom's shortest bond.", "r²SCAN can give a metal moments that are too large, or that the real one lacks, and can choose the wrong order."], "caution": "Some of these results are doubtful; see the notes after them.", "structure": {"cell": {"a": 2.893, "c": 8.279}, "sites": [["Ti", "2g", 0, 0, 0.2267], ["Zn", "1c", 0.5, 0.5, 0], ["In", "1d", 0.5, 0.5, 0.5]], "relaxed_in": "r²SCAN", "starting_structure": "a calculated one from the Alexandria database"}, "values": {"magnetic_order": "antiferromagnetic", "kind_of_order_is_decided_in_this_method": true, "net_moment_μB_per_formula_unit": 0.0, "site_moments_μB": {"Ti": [0.86, -0.86]}, "list_of_orders": [{"order": "spins opposed in none of the Ti–Ti pairs at 2.92 Å, none at 3.67 Å and all at 4.47 Å", "energy_meV_per_magnetic_atom": -3.5}, {"order": "parallel spins", "energy_meV_per_magnetic_atom": 0}, {"order": "the ground state's order (spins opposed in none of the Ti–Ti pairs at 2.92 Å, all at 3.67 Å and all at 4.47 Å)", "energy_meV_per_magnetic_atom": 1.7}, {"order": "spins opposed in none of the Ti–Ti pairs at 2.92 Å, all at 3.67 Å and none at 4.47 Å", "energy_meV_per_magnetic_atom": 8.9}, {"order": "spins opposed in all of the Ti–Ti pairs at 2.92 Å, none at 3.67 Å and none at 4.47 Å (0.4 μB on Ti)", "energy_meV_per_magnetic_atom": 74}]}, "ground_state": {"method": "r²SCAN", "program": "dft", "energy_above_hull_meV_per_atom": 20}, "notes_on_the_results": {"notes": ["By their coarse meshes of k-points, the list's energies can be several meV off.", "The crystal lies 20 meV per atom above another structure of this formula, one from Alexandria in space group P4/mmm too but with its atoms arranged differently.", "Spins are parallel out to 2.89 Å, and opposed in all of the Ti–Ti pairs at 3.75 Å and in none at 4.09 Å. The spins form alternating (001) layers, 3.8 to 4.5 Å apart.", "This is the lowest state found from 13 collinear starts. The list's distances and energies, per Ti, are from rougher runs with fewer k-points, on the structure relaxed from parallel spins. With the two compared states relaxed and with the full k-points, this state lies 6.4 meV per Ti below parallel spins. The order that is lowest in the list ends 3.4 meV per Ti above this one. The list leaves out further states, from +16.8 up."]}}